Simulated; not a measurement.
{"material": "amorphous SiO₂/largely crystalline HfO₂ with an oxide layer of 50% Ce and 50% Ti", "family": "dipole layers between amorphous silica and largely crystalline hafnia", "design": {"dopant": "Ti", "codopant": "Ce", "share": 50}, "added_cations_1e14_per_cm2": {"Ce": 3.63, "Ti": 3.63}, "method": "Learned potentials made this structure. NEP89 quenched the two films, and PET-MAD relaxed them, and then, with every mass set to 25 u, melted the middle of the stack at 5000 K, held it at 3200 K for 4.5 ps, cooled it to 1400 K in 9 ps and then to 100 K, and relaxed it. r²SCAN at 500 eV (PAW, Γ point, dipole correction) then relaxed it for up to 12 steps, towards 0.12 eV/Å. Atoms tagged 0 stayed where the potentials put them, and those tagged 2 moved as one body. The undoped stacks' and crystalline oxides' values were calculated beforehand in the DFT code, with the same PAW files. A threshold shift is the vacuum step of a blank, which is the same stack with a layer of HfO₂, less this stack's.", "check_against_measurements": "This method missed its check: for six elements, differences between mean shifts were 0.32 V off, where 0.25 was allowed and predicting no change gives 0.44. That supports a large change's direction, and not its size. The other quantities are unchecked. No measured shift was compared for Ce. Measured with Ti alone, in other stacks: about +0.25 V for 1 nm of its oxide (Maeng et al., Applied Physics Letters 96, 082905, 2010).", "limits": "There is no silicon channel, gate metal or fixed charge, and the layer was put at the interface by hand. The potentials have no explicit long-range electrostatics. PET-MAD's energies favour large dipoles more than r²SCAN's do, so it probably exaggerates differences between layers. The slab's free faces can set its gap. The melt's height is fixed by an assumed volume for each oxide, which the added thickness mostly repeats.", "note": "This is one small glass. Its step scatters from glass to glass by 0.6 to 1.2 V, depending on the layer, so only the mean of many is a prediction. A state's shares are as the DFT code divides it among the atoms, and another division would give other shares.", "zero_of_the_shifts": "The blank only adds HfO₂ to HfO₂, which should shift nothing, yet its vacuum step lies 0.26 ± 0.05 V from that of the stack with no layer, for an unknown cause. So the zero of these shifts is unsure by about that much, and those from the blank were mostly more negative than the measured ones.", "threshold_shift_of_all_cells_V": {"mean": -0.348, "standard_error": 0.055, "cells": 124, "mean_from_the_stack_with_no_layer": -0.085}, "r2SCAN": {"vacuum_step_hafnia_less_silica_eV": -1.45, "slab_gap_eV": 1.483, "highest_filled_state_shares": {"O": 0.95, "Si": 0.0, "Hf": 0.04, "Ce": 0.0, "Ti": 0.0}, "lowest_empty_state_shares": {"O": 0.04, "Si": 0.0, "Hf": 0.0, "Ce": 0.95, "Ti": 0.0}, "threshold_shift_V": -0.252, "largest_force_left_eV_per_angstrom": 0.091, "dopants": {"Ce": {"effective_coordination_number": 4.13, "oxygen_bond_angstrom": 2.171, "share_of_its_oxygens_on_Si": 0.47, "share_of_its_oxygens_on_Hf": 0.29}, "Ti": {"effective_coordination_number": 4.58, "oxygen_bond_angstrom": 1.887, "share_of_its_oxygens_on_Si": 0.25, "share_of_its_oxygens_on_Hf": 0.5}}, "Si_O_Si_bridges": 42, "oxygens_on_one_Si": 12, "O_O_bonds": 0}, "structure_from_the_learned_potentials": {"cell_angstrom": [10.5, 10.5, 29.0], "elements": "O O O O O Si Si Si Si O Si Si O O O O O O O O Si Si O O Si Si O O O O Si O O Si Si O O Si O O Si Si Si Si O Si O O O O O O Si Si O O O Si O O O O O Si O O O O O Si O O Hf O Hf Hf Hf Hf O O O O O O O O O O O Hf O O O O O O O O O O O O O O Hf Hf Hf O O O O O Hf Hf Hf O O O O O Hf Hf Hf Hf Hf Hf O Hf O Hf Hf O O O O O Hf Hf O O Hf O O O Ce O O O O Ce Ti O Ce O Ti O O O O O O O O O Ti Ce O Ti", "tags": "011010011110010011100101011000111100001111111011100001110000000000111001221111211121211221222121121212211212212121211212122122221122111121222112111111111111111111111111", "positions_angstrom": [[1.5, 6.109, 8.569], [5.63, 4.866, 9.949], [1.392, 2.644, 11.99], [9.453, 1.032, 5.242], [9.777, 8.85, 11.49], [4.208, 8.184, 6.247], [9.647, 2.476, 6.037], [0.902, 4.979, 15.265], [1.917, 7.193, 13.516], [3.671, 1.229, 11.388], [7.11, 4.271, 9.495], [3.072, 6.487, 8.436], [7.533, 4.379, 7.938], [6.394, 2.851, 12.541], [8.498, 3.562, 5.623], [2.8, 2.696, 7.561], [1.97, 1.71, 9.607], [8.71, 1.884, 11.908], [6.112, 7.352, 10.965], [9.347, 2.106, 7.6], [7.524, 4.675, 6.352], [7.203, 2.024, 11.386], [7.769, 8.031, 7.681], [5.887, 5.518, 12.685], [6.704, 9.218, 7.71], [0.312, 7.196, 8.904], [7.261, 2.73, 9.909], [3.265, 4.152, 5.477], [8.193, 6.123, 5.967], [9.105, 8.671, 5.441], [2.042, 1.437, 11.187], [8.094, 6.11, 15.608], [9.461, 0.289, 9.685], [6.338, 5.764, 11.173], [9.963, 10.041, 5.753], [0.976, 9.902, 5.234], [5.645, 8.907, 6.526], [2.952, 1.328, 8.426], [6.23, 0.735, 10.979], [0.87, 8.184, 14.304], [10.131, 7.271, 11.692], [4.969, 8.106, 10.125], [0.042, 9.78, 10.404], [5.999, 2.812, 14.124], [1.21, 6.971, 12.077], [2.338, 2.895, 6.004], [8.567, 8.563, 15.341], [3.807, 6.999, 9.822], [9.993, 6.619, 10.189], [3.351, 7.867, 7.6], [0.69, 3.065, 5.872], [9.98, 10.101, 7.376], [4.397, 5.188, 6.115], [4.742, 0.434, 10.398], [5.806, 8.945, 9.016], [2.112, 5.745, 14.361], [5.934, 4.643, 5.912], [2.359, 10.478, 5.849], [3.961, 5.355, 7.683], [3.424, 9.337, 5.427], [2.252, 0.192, 7.481], [2.692, 1.472, 5.254], [4.458, 0.77, 8.689], [8.807, 7.499, 6.574], [10.143, 7.243, 7.437], [4.354, 6.725, 5.5], [0.748, 8.708, 9.365], [10.194, 4.552, 14.267], [7.822, 5.21, 10.677], [9.003, 0.622, 8.157], [7.481, 0.161, 7.727], [3.44, 7.712, 13.492], [3.901, 4.814, 23.337], [5.051, 3.063, 23.762], [8.218, 8.252, 19.623], [5.41, 3.03, 18.556], [0.302, 6.635, 18.395], [0.248, 9.983, 18.407], [10.301, 3.073, 23.766], [1.509, 10.088, 20.091], [1.495, 6.622, 20.124], [1.518, 4.933, 18.252], [2.609, 3.071, 23.713], [1.121, 0.888, 13.977], [5.371, 4.814, 21.948], [9.32, 6.502, 19.902], [9.593, 8.282, 18.13], [5.37, 8.316, 21.946], [10.297, 10.072, 23.761], [5.369, 10.178, 18.336], [7.855, 10.07, 23.712], [7.897, 8.32, 21.754], [5.372, 1.318, 21.943], [9.116, 0.676, 17.892], [2.606, 10.068, 23.709], [9.295, 10.013, 20.007], [0.288, 6.307, 16.088], [2.65, 1.323, 21.754], [9.25, 6.84, 12.984], [2.648, 8.322, 21.749], [9.302, 2.962, 19.476], [5.048, 10.067, 23.758], [5.046, 6.565, 23.761], [6.985, 4.468, 17.883], [5.425, 6.556, 18.416], [1.236, 10.073, 22.236], [2.76, 1.37, 19.627], [7.899, 4.819, 21.756], [10.297, 6.569, 23.762], [3.997, 6.572, 19.894], [7.854, 6.573, 23.712], [5.546, 6.534, 16.324], [6.489, 3.067, 22.236], [8.169, 1.233, 19.602], [1.239, 3.073, 22.238], [6.124, 9.702, 16.322], [6.755, 6.419, 20.018], [7.901, 1.322, 21.755], [6.721, 10.004, 19.902], [7.858, 3.07, 23.713], [2.896, 4.813, 19.691], [3.898, 8.316, 23.334], [9.149, 8.32, 23.34], [8.228, 4.749, 19.615], [6.485, 6.566, 22.237], [9.152, 4.819, 23.34], [2.604, 6.572, 23.705], [3.904, 1.316, 23.337], [7.03, 7.913, 17.956], [0.393, 3.219, 17.966], [6.487, 10.068, 22.236], [0.12, 8.322, 21.95], [4.396, 4.754, 18.165], [6.768, 3.087, 20.102], [9.454, 5.009, 17.904], [5.822, 1.232, 14.502], [9.152, 1.322, 23.341], [2.93, 8.348, 19.655], [0.122, 1.325, 21.95], [2.65, 4.816, 21.752], [1.234, 6.57, 22.233], [1.299, 1.391, 18.184], [3.976, 10.152, 19.84], [0.12, 4.821, 21.948], [4.746, 5.938, 14.38], [1.305, 3.689, 16.113], [1.604, 8.303, 18.153], [4.344, 9.406, 10.891], [1.159, 0.061, 11.287], [4.806, 9.769, 14.185], [6.901, 7.949, 16.014], [4.228, 1.397, 18.056], [8.011, 0.898, 16.041], [7.209, 3.298, 15.17], [9.471, 7.091, 14.805], [4.027, 3.038, 19.998], [3.173, 9.927, 15.333], [8.943, 0.955, 14.362], [4.449, 8.343, 18.185], [4.772, 3.794, 14.497], [0.342, 10.128, 16.363], [1.509, 3.121, 20.061], [6.733, 1.424, 18.059], [9.286, 2.909, 16.579], [8.193, 4.373, 16.414], [10.236, 2.42, 13.355], [6.001, 8.021, 14.326], [1.344, 9.96, 14.979]]}, "structure_after_r2SCAN": {"cell_angstrom": [10.5, 10.5, 29.0], "elements": "O O O O O Si Si Si Si O Si Si O O O O O O O O Si Si O O Si Si O O O O Si O O Si Si O O Si O O Si Si Si Si O Si O O O O O O Si Si O O O Si O O O O O Si O O O O O Si O O Hf O Hf Hf Hf Hf O O O O O O O O O O O Hf O O O O O O O O O O O O O O Hf Hf Hf O O O O O Hf Hf Hf O O O O O Hf Hf Hf Hf Hf Hf O Hf O Hf Hf O O O O O Hf Hf O O Hf O O O Ce O O O O Ce Ti O Ce O Ti O O O O O O O O O Ti Ce O Ti", "tags": "011010011110010011100101011000111100001111111011100001110000000000111001221111211121211221222121121212211212212121211212122122221122111121222112111111111111111111111111", "positions_angstrom": [[1.5, 6.109, 8.569], [5.574, 4.77, 9.841], [1.345, 2.399, 12.165], [9.453, 1.032, 5.242], [9.733, 8.726, 11.471], [4.208, 8.184, 6.247], [9.647, 2.476, 6.037], [0.458, 4.587, 15.096], [1.516, 6.75, 13.414], [3.659, 1.112, 11.383], [7.064, 4.166, 9.458], [3.072, 6.487, 8.436], [7.533, 4.379, 7.938], [6.292, 2.562, 12.46], [8.498, 3.562, 5.623], [2.8, 2.696, 7.561], [1.988, 1.716, 9.636], [8.672, 1.747, 11.792], [6.089, 7.228, 10.98], [9.347, 2.106, 7.6], [7.524, 4.675, 6.352], [7.158, 1.848, 11.282], [7.769, 8.031, 7.681], [5.635, 5.214, 12.538], [6.704, 9.218, 7.71], [0.28, 7.146, 8.884], [7.199, 2.614, 9.835], [3.265, 4.152, 5.477], [8.193, 6.123, 5.967], [9.105, 8.671, 5.441], [2.024, 1.332, 11.198], [7.564, 5.523, 15.334], [9.456, 0.219, 9.678], [6.236, 5.618, 11.116], [9.963, 10.041, 5.753], [0.976, 9.902, 5.234], [5.645, 8.907, 6.526], [2.952, 1.328, 8.426], [6.244, 0.55, 10.854], [0.438, 7.683, 14.204], [9.834, 7.095, 11.553], [4.985, 8.03, 10.123], [0.01, 9.677, 10.399], [5.568, 2.32, 13.892], [0.831, 6.537, 11.975], [2.338, 2.895, 6.004], [8.079, 7.964, 15.182], [3.805, 6.945, 9.828], [9.754, 6.578, 10.006], [3.351, 7.867, 7.6], [0.69, 3.065, 5.872], [9.98, 10.101, 7.376], [4.397, 5.188, 6.115], [4.719, 0.333, 10.372], [5.81, 8.891, 9.026], [1.748, 5.329, 14.284], [5.934, 4.643, 5.912], [2.359, 10.478, 5.849], [3.961, 5.355, 7.683], [3.424, 9.337, 5.427], [2.252, 0.192, 7.481], [2.692, 1.472, 5.254], [4.458, 0.77, 8.689], [8.807, 7.499, 6.574], [10.143, 7.243, 7.437], [4.354, 6.725, 5.5], [0.747, 8.622, 9.384], [9.785, 4.427, 13.979], [7.735, 5.055, 10.693], [9.003, 0.622, 8.157], [7.481, 0.161, 7.727], [3.021, 7.304, 13.334], [3.315, 4.198, 23.099], [4.465, 2.447, 23.524], [7.644, 7.667, 19.409], [4.841, 2.432, 18.315], [-0.264, 6.059, 18.177], [-0.334, 9.404, 18.204], [9.715, 2.456, 23.528], [0.939, 9.5, 19.852], [0.936, 5.999, 19.874], [0.927, 4.296, 17.993], [2.023, 2.454, 23.475], [0.759, 0.342, 13.901], [4.786, 4.198, 21.71], [8.748, 5.917, 19.689], [9.027, 7.708, 17.927], [4.785, 7.7, 21.707], [9.712, 9.456, 23.523], [4.816, 9.581, 18.089], [7.27, 9.454, 23.473], [7.312, 7.704, 21.516], [4.786, 0.701, 21.705], [8.635, 0.231, 17.709], [2.021, 9.451, 23.47], [8.709, 9.434, 19.772], [-0.188, 5.836, 15.971], [2.065, 0.706, 21.515], [8.797, 6.662, 12.725], [2.063, 7.705, 21.511], [8.731, 2.412, 19.24], [4.462, 9.45, 23.52], [4.46, 5.948, 23.522], [6.395, 3.944, 17.712], [4.863, 5.945, 18.179], [0.651, 9.456, 21.997], [2.208, 0.768, 19.385], [7.314, 4.202, 21.518], [9.711, 5.953, 23.524], [3.429, 5.961, 19.64], [7.269, 5.957, 23.473], [5.046, 5.947, 16.084], [5.904, 2.45, 21.998], [7.575, 0.665, 19.379], [0.654, 2.457, 21.999], [5.631, 9.168, 16.073], [6.174, 5.828, 19.792], [7.315, 0.706, 21.517], [6.148, 9.409, 19.66], [7.272, 2.454, 23.475], [2.313, 4.205, 19.444], [3.313, 7.699, 23.096], [8.564, 7.703, 23.101], [7.652, 4.184, 19.415], [5.9, 5.95, 21.999], [8.567, 4.203, 23.102], [2.019, 5.955, 23.466], [3.318, 0.7, 23.099], [6.464, 7.338, 17.737], [-0.204, 2.602, 17.754], [5.902, 9.452, 21.998], [-0.465, 7.705, 21.711], [3.81, 4.148, 17.91], [6.195, 2.47, 19.865], [8.861, 4.456, 17.672], [5.342, 0.72, 14.138], [8.567, 0.705, 23.102], [2.378, 7.748, 19.412], [-0.463, 0.709, 21.712], [2.064, 4.2, 21.513], [0.649, 5.954, 21.995], [0.777, 0.813, 17.915], [3.417, 9.55, 19.589], [-0.465, 4.204, 21.709], [4.31, 5.424, 14.122], [0.714, 3.151, 15.742], [1.041, 7.726, 17.924], [4.324, 9.303, 10.905], [1.173, -0.065, 11.228], [4.328, 9.264, 14.05], [6.417, 7.39, 15.803], [3.676, 0.798, 17.813], [7.599, 0.35, 15.8], [6.568, 2.742, 15.14], [8.989, 6.499, 14.55], [3.458, 2.437, 19.753], [2.723, 9.368, 15.297], [8.508, 0.612, 14.13], [3.895, 7.74, 17.941], [4.289, 3.286, 14.083], [-0.307, 9.584, 16.148], [0.929, 2.507, 19.821], [6.188, 0.829, 17.809], [8.76, 2.392, 16.293], [7.62, 3.867, 16.257], [10.06, 2.071, 13.395], [5.529, 7.503, 14.133], [0.894, 9.425, 14.92]]}, "run_times": ["melt and quench of 2 cells with the learned potential PET-MAD, 64 runs (168 atoms): 2,435 to 5,540 s each on 4 vCPUs (AMD EPYC, Intel Xeon).", "r²SCAN relaxation, 128 runs (168 atoms): 388 to 6,854 s each on 16 vCPUs (AMD EPYC, Intel Xeon).", "HSE06 single point, 3 runs (168 atoms): 588 to 840 s each on 16 vCPUs (AMD EPYC)."]}